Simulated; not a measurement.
{"formula": "Cs2Sb4S7", "space_group": "P2_1/c", "property": "orbital make-up of the electronic states", "method": {"name": "r²SCAN+rVV10, with Löwdin's projections of the states", "program": "our DFT code", "known_error": "In our tests on 61 crystals, our DFT code and VASP agreed within 0.05 eV on a centre and 1 point on a share nine times in ten, but another choice of orbitals often changes a share by 10 to 60% of itself, and typically moves a centre by 0.1 eV, or by 0.3 for an early metal's d and 0.7 for a metal's p."}, "notes": ["Our DFT code projects the states on free atoms' orbitals, made orthogonal by Löwdin's method, and our own script averages over energy, so counts and shares are approximate.", "A shell's centre is the mean energy of the middle 80% of its filled states, over all its element's atoms, and its marks are the means around their 10% and 90% points. Its count includes its share of the bonds, so a formally empty shell has one too.", "Energies are from the valence-band top, and states are counted down to −17 eV. A shell may have gaps between its marks, so its centre is a mean and needn't be a level. Weight in a distant band can pull a mark far out, and the centre too.", "The shares of the highest filled and the lowest empty state are means over any states that are degenerate with them. Those within 0.3 eV can differ, since a flatter band nearby can outweigh that state.", "The rest of the states lies in shells that aren't named, such as most elements' outer s, or in no orbital, as between the atoms. Most metals' empty p shells aren't projected on, so their neighbours' counts and shares take in part of that weight.", "The empty d shell of Cs isn't projected on, so the other atoms' shares take in part of that weight.", "These states are calculated without spin–orbit coupling, which would split Cs 5p and Sb 5p.", "The remaining notes are on the crystal's structure and ground state.", "The gap in r²SCAN+rVV10 is typically 20 to 30% too narrow, by our tests."], "caution": "The crystal's structure or ground state is in some doubt; see the notes after the results.", "values": {"filled_shells": {"Cs 5p": {"electrons_per_atom": 6.0, "centre_eV": -7.59, "lower_mark_eV": -7.9, "upper_mark_eV": -7.1}, "Sb 5s": {"electrons_per_atom": 1.8, "centre_eV": -8.23, "lower_mark_eV": -13.7, "upper_mark_eV": -1.6}, "Sb 5p": {"electrons_per_atom": 2.5, "centre_eV": null, "lower_mark_eV": null, "upper_mark_eV": -1.2}, "S 3p": {"electrons_per_atom": 4.7, "centre_eV": -2.08, "lower_mark_eV": -5.4, "upper_mark_eV": -0.5}}, "shares_within_0.3_eV_of_the_valence_band_top_percent": {"S 3p": 74, "Sb 5p": 12, "Sb 5s": 11, "the rest": 3}, "shares_within_0.3_eV_of_the_conduction_band_bottom_percent": {"Sb 5p": 56, "S 3p": 25, "Sb 5s": 4, "the rest": 14}, "shares_of_the_highest_filled_state_percent": {"S 3p": 72, "Sb 5p": 16, "Sb 5s": 9, "the rest": 3}, "shares_of_the_lowest_empty_state_percent": {"Sb 5p": 54, "S 3p": 28, "Sb 5s": 6, "the rest": 13}}, "structure": {"cell": {"a": 11.082, "b": 12.292, "c": 11.681, "beta": 99.72}, "sites": [["Cs", "4e", 0.0242, 0.0715, 0.1676], ["Cs", "4e", 0.4584, 0.5471, 0.8093], ["Sb", "4e", 0.1438, 0.1475, 0.5906], ["Sb", "4e", 0.1967, 0.6427, 0.0493], ["Sb", "4e", 0.2976, 0.1395, 0.9483], ["Sb", "4e", 0.3662, 0.6598, 0.4201], ["S", "4e", 0.0932, 0.2037, 0.8953], ["S", "4e", 0.1999, 0.0286, 0.4382], ["S", "4e", 0.2008, 0.7264, 0.8325], ["S", "4e", 0.241, 0.504, 0.2268], ["S", "4e", 0.2626, 0.538, 0.5415], ["S", "4e", 0.3241, 0.2341, 0.1436], ["S", "4e", 0.4127, 0.705, 0.0843]], "relaxed_in": "r²SCAN+rVV10", "starting_structure": "a calculated one from the Materials Project"}, "ground_state": {"method": "r²SCAN+rVV10", "program": "our DFT code", "energy_above_hull_meV_per_atom": 0, "magnetic_order": "none"}, "notes_on_the_results": {"notes": ["Part of Sb 5p lies far down, among the s bands, which pull its lower mark down to −11.9 eV, and can pull its centre too, which comes out at −3.96 eV, so neither is given as a value.", "The highest energy at which Cs 5p holds most of the states is −7.23 eV, with no empty range between that and the next filled states.", "The remaining notes are on the crystal's structure and ground state.", "Learned potentials relaxed some other structures of this formula and put them higher, and DFT didn't calculate them, so one may still be lower."]}, "run_times": {"this_property": ["Our DFT code, r²SCAN+rVV10 single point with density of states (52 atoms, 3×3×3 k-mesh, 5×5×5 k-mesh for the density of states): 5.3 min on 16 vCPUs (AMD EPYC)."]}}